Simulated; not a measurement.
{"formula": "Ba3SnP3", "space_group": "P2_1/c", "property": "point defect", "of": {"defect": "Ba vacancy", "site": ["Ba", "4e", 0.2321, 0.5696, 0.2016]}, "method": {"name": "HSE06 supercell at one k-point, with the atoms held where r²SCAN+rVV10 left them after a search in PBEsol, and corrected for its size", "program": "VASP 6.6.1, with our DFT code for the band gap and the permittivities, and pydefect 0.10.1 for the correction"}, "notes": ["Charges from +2 to −4 were calculated, in a supercell of 56 atoms whose images lie 9.5 Å apart. There, at one mean-value k-point, away from Γ, VASP relaxed 17 defect structures with PBEsol, and then, with r²SCAN+rVV10, the best at each charge that the defect held. A relaxation stops, often at its first step in the second functional, once it is predicted to gain under 4 meV more in the first or 8 meV in the second, and that gain is counted. One that runs out of steps may have up to 50 meV left. The size correction (after Kumagai and Oba) uses a static permittivity of 21 to 28 by axis. Of three sites it is on the one that is lowest at a charge of 0, by 0.27 and 0.46 eV in PBEsol. Its other charges were started only there, and on another site its levels may differ."], "caution": "Some of these results are doubtful; see the notes after them.", "values": {"host_band_gap_eV": 1.38, "stable_charges": null, "transition_levels": [{"charges": "0/-1", "above_valence_band_eV": null, "below_conduction_band_eV": null}, {"charges": "-1/-2", "above_valence_band_eV": null, "below_conduction_band_eV": null}]}, "structure": {"cell": {"a": 8.819, "b": 12.697, "c": 8.625, "beta": 114.23}, "sites": [["Ba", "4e", 0.0001, 0.1648, 0.0088], ["Ba", "4e", 0.2321, 0.5696, 0.2016], ["Ba", "4e", 0.4396, 0.2053, 0.821], ["Sn", "4e", 0.3354, 0.5062, 0.8616], ["P", "4e", 0.1664, 0.1322, 0.433], ["P", "4e", 0.2574, 0.6972, 0.8749], ["P", "4e", 0.3407, 0.0314, 0.0806]], "relaxed_in": "r²SCAN+rVV10", "starting_structure": "a calculated one from the Materials Project"}, "ground_state": {"method": "r²SCAN+rVV10", "program": "our DFT code", "energy_above_hull_meV_per_atom": 0, "magnetic_order": "none"}, "notes_on_the_results": {"notes": ["VASP then ran HSE06 on two of the defect's structures and on the perfect cell, with the atoms held. Those are the states that were stable in r²SCAN or might become so, and the hybrid hasn't tested any other charge. The valence-band top is the perfect cell's highest level, moved by r²SCAN's step from its k-point to the true top, and the gap of 1.4 eV is HSE06's by our DFT code. These values leave out spin–orbit coupling, which hardly changes the ground state's gap.", "As the Fermi level rises through the gap, the defect's charge seems to go from 0 to −1, then −2. (0/−1) isn't settled: at a charge of 0, a further hole may well be held like the one before it, but this method can't show by how much. (−1/−2) isn't settled: at a charge of −1, its hole might trap itself in so polar a crystal, and no distortion that would trap it was calculated. It isn't known whether the defect can turn positive.", "Counting from the valence-band top, the study from r²SCAN+rVV10's energies, in the same gap, has (0/−1) not settled; (−1/−2) not settled. Not all of that study's levels are settled.", "At a charge of −2, its 6 nearest P (at first 3.27 to 3.49 Å away) move by 0.1 to 0.4 Å outwards, its nearest Sn (at first 3.50 Å away) moves about 0.2 Å inwards, and its 2 nearest Ba (at first 3.88 to 3.98 Å away) move by 0.2 to 0.5 Å inwards.", "The study in r²SCAN has these doubts, which the hybrid hasn't tested. Two or more of the vacancy's holes can bond the anions around it in many ways, and the search began from few of those. In our tests on cations' vacancies a wider one lowered some states by over 1 eV, and changed the stable charges of 25 of 38, mostly by adding a positive one low in the gap. So at the charges that hold that many holes the energy may be too high, and a stable charge or a level may be missing or wrong.", "The remaining notes are on the crystal's structure and ground state.", "At its size, the gap in r²SCAN+rVV10 is typically 20 to 40% too narrow, by our tests, and can be under half the real one."], "on_the_method": {"known_error": "This sort of defect wasn't checked systematically, but donors' levels deeper than 0.1 eV were 0.3 eV from measured ones on average, and anion vacancies' 0.5 eV."}}, "run_times": {"this_property": ["Our DFT code, r²SCAN single point (28 atoms, 12 k-points): 24 s on 4 vCPUs (AMD EPYC).", "Our DFT code, r²SCAN single point (28 atoms, 48 k-points): 22 s on 16 vCPUs (AMD EPYC).", "Our DFT code, r²SCAN single point with band energies, 3 runs (28 atoms, 12 k-points): from 11 s (bands at 10 k-points) to 31 s (bands at 49 k-points) on 16 vCPUs (AMD EPYC), summing to 57 s.", "Our DFT code, HSE06 single point with band energies (28 atoms, 10 k-points, bands at 6 k-points): 6.3 min on 32 vCPUs (AMD EPYC).", "Our DFT code, r²SCAN single point with band energies (28 atoms, 24 k-points, bands at 4 k-points): 14 s on 16 vCPUs (AMD EPYC).", "Our DFT code, r²SCAN DFPT Γ-point phonons, permittivity and Born charges with their ground state (28 atoms, 32 k-points, further k-points of its own for the field's response): 6.4 min on 16 vCPUs (AMD EPYC).", "pydefect, finite-size charge corrections, 18 runs: 2 to 3 s each on 4 vCPUs, summing to 46 s.", "Its runs, timed or not, include those on the perfect crystal, and the semilocal search for the defect's structures."]}}